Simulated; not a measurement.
{"formula": "Y5MgZn6", "space_group": "Immm", "property": "orbital make-up of the electronic states", "method": {"name": "r²SCAN, with Löwdin's projections of the states", "program": "our DFT code", "known_error": "In our tests on 61 crystals, our DFT code and VASP agreed within 0.05 eV on a centre and 1 point on a share nine times in ten, but another choice of orbitals often changes a share by 10 to 60% of itself, and typically moves a centre by 0.1 eV, or by 0.3 for an early metal's d and 0.7 for a metal's p."}, "notes": ["Our DFT code projects the states on free atoms' orbitals, made orthogonal by Löwdin's method, and our own script averages over energy, so counts and shares are approximate.", "A shell's centre is the mean energy of the middle 80% of its filled states, over all its element's atoms, and its marks are the means around their 10% and 90% points. Its count includes its share of the bonds, so a formally empty shell has one too.", "In our tests against measurement (in arXiv:1505.05245 and arXiv:2007.11150), r²SCAN put the d states of Zn and Cd 1.6 to 3.2 eV too high.", "Energies are from the Fermi level, and states are counted down to −17 eV. A shell may have gaps between its marks, so its centre is a mean and needn't be a level. Weight in a distant band can pull a mark far out, and the centre too.", "Densities of states are of both spins, and are converged to about 5%, except beside narrow peaks and in dips. Those at the Fermi level are averaged over about 0.1 eV, so beside a steep edge they take in its tail.", "The rest of the states lies in shells that aren't named, such as most elements' outer s, or in no orbital, as between the atoms. Most metals' empty p shells aren't projected on, so their neighbours' counts and shares take in part of that weight.", "The d shell of Y is wide enough to take in part of the neighbours' states, so its weight in the filled states and at the Fermi level can be too high."], "values": {"filled_shells": {"Y 4d": {"electrons_per_atom": 2.6, "centre_eV": -1.77, "lower_mark_eV": -4.7, "upper_mark_eV": -0.3}, "Zn 3d": {"electrons_per_atom": 9.9, "centre_eV": -7.24, "lower_mark_eV": -7.4, "upper_mark_eV": -7.1}}, "states_at_the_fermi_level_per_eV_per_atom": 0.58, "mean_states_per_eV_per_atom_in_ranges_from_the_fermi_level": {"−1.5 to 0 eV": 0.64, "−0.3 to 0 eV": 0.61, "0 to 0.3 eV": 0.7, "0 to 1.5 eV": 0.56}, "shares_at_the_fermi_level_percent": {"Y 4d": 72, "Zn 3d": 1, "the rest": 27}, "states_at_the_fermi_level_per_eV_per_atom_of_its_element": {"Y 4d": 1.0, "Zn 3d": 0.013}}, "structure": {"cell": {"a": 4.916, "b": 7.09, "c": 15.003}, "sites": [["Y", "2a", 0, 0, 0], ["Y", "4i", 0, 0, 0.3373], ["Y", "4j", 0.5, 0, 0.1701], ["Mg", "2d", 0.5, 0, 0.5], ["Zn", "4h", 0, 0.2392, 0.5], ["Zn", "8l", 0, 0.2592, 0.1603]], "relaxed_in": "r²SCAN", "starting_structure": "a guess, made by putting other elements into a known structure and scaling its cell"}, "ground_state": {"method": "r²SCAN", "program": "our DFT code", "energy_above_hull_meV_per_atom": 33, "magnetic_order": "none"}, "notes_on_the_results": {"notes": ["Within 1.5 eV of the Fermi level the density of states, per eV and atom and averaged over about 0.1 eV, is highest (0.82) at +1.35 eV. Within 1.5 eV of the Fermi level it is lowest (0.33) at +1.05 eV."]}, "run_times": {"this_property": ["Our DFT code, r²SCAN single point with density of states (12 atoms, 8×8×8 k-mesh, 14×14×14 k-mesh for the density of states): 60 s on 16 vCPUs (AMD EPYC)."]}}